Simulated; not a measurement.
{"formula": "BaI2", "space_group": "Pnma", "property": "band gap under pressure", "method": {"name": "r²SCAN+rVV10, from cells of slightly less and more volume with the shape and atoms relaxed, at 0 K", "program": "dft", "known_error": "In our tests of r²SCAN on nine mostly stiff crystals without moments, the gap's dE/d ln V was on average 1.0 eV from the measured one and its dE/dP 7 meV per GPa, though a soft crystal's error per GPa can be many times that."}, "notes": ["The slopes leave out spin–orbit coupling, which can change them.", "The remaining notes are on the crystal's structure and ground state.", "The gap of a halide in r²SCAN+rVV10 is typically 25 to 35% too narrow, by our tests.", "With spin–orbit coupling a gap in r²SCAN+rVV10 is usually too narrow, so it needn't be nearer the real one than the gap without."], "structure": {"cell": {"a": 8.886, "b": 5.272, "c": 10.692}, "sites": [["Ba", "4c", 0.2493, 0.25, 0.1213], ["I", "4c", 0.027, 0.25, 0.8316], ["I", "4c", 0.1439, 0.25, 0.431]], "relaxed_in": "r²SCAN+rVV10", "starting_structure": "a measured one from the Crystallography Open Database"}, "values": {"gap_slope_with_pressure_meV_per_GPa": -139, "gap_slope_with_log_volume_eV": 3.34, "least_direct_gap_slope_with_log_volume_eV": 3.34, "hydrostatic_bulk_modulus_GPa": 24.1}, "ground_state": {"method": "r²SCAN+rVV10", "program": "dft", "energy_above_hull_meV_per_atom": 0, "band_gap_eV": 3.66, "band_gap_with_spin_orbit_eV": 3.34, "magnetic_order": "none"}, "notes_on_the_results": {"notes": ["With 2% less and more volume (steps of 0.02 in ln V), and the shape and atoms relaxed, the pressure changes by +0.51 and −0.46 GPa, which is a bulk modulus of 24.1 GPa. Each 1% of volume changes a by 0.33%, b by 0.43% and c by 0.24%.", "The r²SCAN+rVV10 gap changes by −67 meV when squeezed and by +66 meV when stretched, so dE/d ln V is 3.34 eV and dE/dP is −138.6 meV per GPa.", "The gap stays direct, so the least direct gap has nearly the same slope."]}, "run_times": {"this_property": ["r²SCAN+rVV10 relaxation in a fixed cell, 6 runs (12 atoms, 90 k-points): from 9 s (1 step) to 20 s (3 steps) on 16 vCPUs (AMD EPYC), summing to 92 s.", "r²SCAN+rVV10 single point with band energies, 3 runs (12 atoms, 24 k-points, bands at 52 k-points): 12 s each on 16 vCPUs (AMD EPYC), summing to 36 s.", "Together these used 34 vCPU-minutes."]}}